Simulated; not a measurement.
{"formula": "Li4FeCr3O8", "space_group": "C2/m", "property": "relaxed structure and formation energy", "method": {"name": "r²SCAN+U (U = 2.5 eV on Fe and 1 eV on Cr)", "program": "dft", "known_error": "On oxides and halides with a U in our tests, it missed measured formation enthalpies by 0.03 eV per atom and volumes by 1% on average. Its competing phases and elements may have used any of our builds. Put on one zero, their energies agreed within 0.13 meV per atom in nine of ten, but about one magnetic run in fifty ended in another state."}, "notes": ["A learned potential took the relaxation's first steps, and DFT finished it. No distortion of lower symmetry was looked for, except any that an order of spins or orbitals brings, so the crystal may be unstable against one.", "The hull is built from a list of measured and predicted phases of these elements, in the same method. Most of those were relaxed by a learned potential and then loosely by DFT, which in a few left the potential's cell as it was.", "The energies of the metals with a U, and of O₂, F₂ and Cl₂, each have a shift that is fitted to measured formation enthalpies.", "A label such as Li1 counts that element's sites, in the structure's order.", "The formation energy is relative to bcc Li, Fe's fitted energy, Cr's fitted energy and O₂'s fitted energy.", "The relaxed crystal is itself among the listed phases, one from the Materials Project.", "In our tests on oxides, the gap in r²SCAN with a U missed measured ones by 0.5 eV on average, and was about as often too wide as too narrow.", "r²SCAN+U can choose the wrong magnetic order, or give one to a crystal that really has none."], "caution": "Some of these results are doubtful; see the notes after them.", "values": {"formation_energy_eV_per_atom": -2.288, "energy_above_hull_meV_per_atom": 7, "band_gap_eV": 2.27, "density_g_per_cm3": 4.32, "volume_Å3_per_atom": 8.83, "magnetic_order": "antiferromagnetic", "kind_of_order_is_decided_in_this_method": true, "net_moment_μB_per_formula_unit": 0.0, "dimensions_of_bonding": 3, "is_polar": false, "nearest_neighbours_Å": {"Cr–O": 2.0, "Fe–O": 2.03, "Li–O": 2.1}, "neighbours": {"Li1 and Li2": "6 O at 2.10 to 2.15 Å [LiO₆ octahedron, angles 86 to 95°]", "Fe": "6 O at 2.03 Å [FeO₆ octahedron, angles 86 to 94°]", "Cr1 and Cr2": "6 O at 2.00 Å [CrO₆ octahedron, angles 85 to 94°]", "O1 and O3": "2 Cr at 2.00 Å, 1 Fe at 2.03 Å and 3 Li at 2.10 to 2.15 Å", "O2": "3 Cr at 2.00 Å and 3 Li (2 at 2.13 and 1 at 2.15 Å)"}, "shortest_distances_of_other_pairs_Å": {"Cr–Cr": 2.89, "Li–Li": 2.9, "Fe–Cr": 2.92, "Li–Cr": 2.92, "Li–Fe": 2.93}, "lowest_mixture_of_other_formulas": [{"formula": "LiCrO2", "space_group": "R-3m", "share_of_atoms": 0.75, "formation_energy_eV_per_atom": -2.41, "structure_is_from": "the Materials Project"}, {"formula": "LiFeO2", "space_group": "I4_1/amd", "share_of_atoms": 0.25, "formation_energy_eV_per_atom": -1.949, "structure_is_from": "the Materials Project"}], "energy_above_that_mixture_meV_per_atom": 7}, "structure": {"cell": {"a": 10.169, "b": 5.833, "c": 5.048, "beta": 109.33}, "sites": [["Li", "4e", 0.25, 0.25, 0], ["Li", "4i", 0.2503, 0, 0.5032], ["Fe", "2a", 0, 0, 0], ["Cr", "2b", 0, 0.5, 0], ["Cr", "4h", 0, 0.252, 0.5], ["O", "4i", 0.1134, 0, 0.7359], ["O", "4i", 0.3865, 0, 0.2558], ["O", "8j", 0.114, 0.2537, 0.2447]], "relaxed_in": "r²SCAN+U (U = 2.5 eV on Fe and 1 eV on Cr)", "before_relaxation": {"source": "a calculated one from the Materials Project", "space_group": "C2/m", "cell": {"a": 10.334, "b": 5.911, "c": 5.136, "beta": 109.3}, "sites": [["Li", "4e", 0.25, 0.25, 0], ["Li", "4i", 0.2499, 0, 0.499], ["Fe", "2a", 0, 0, 0], ["Cr", "2b", 0, 0.5, 0], ["Cr", "4h", 0, 0.2504, 0.5], ["O", "4i", 0.1139, 0, 0.7408], ["O", "4i", 0.3871, 0, 0.2571], ["O", "8j", 0.1136, 0.2518, 0.2437]]}}, "notes_on_the_results": {"notes": ["Through its 6 O, Li1 shares edges with 6 Li, 2 Fe and 4 Cr, and corners with 6 Cr. Through its 6 O, Li2 shares edges with 6 Li, 1 Fe and 5 Cr, and corners with 3 Fe and 3 Cr. Through its 6 O, Fe shares edges with 6 Li and 6 Cr, and corners with 6 Li. Through its 6 O, each Cr shares edges with 6 Li, 2 Fe and 4 Cr, and corners with 6 Li.", "Another structure of this formula, one from the Materials Project in space group P-1, lies 1 meV per atom below the crystal, which counts as a tie, and has nearly the same volume.", "A non-collinear magnetic order, of which none was calculated, is likely to be lower.", "In its magnetic order, a distortion shifts atoms by up to 0.02 Å, which is averaged out in the structure that is given.", "Occupations of the d shells' natural orbitals, out of 1 for each spin, with U = 1 eV on Cr and 2.5 eV on Fe: Fe, majority 1.00 × 3, 0.99 × 2 and minority 0.28, 0.27, 0.10, 0.09 × 2; Cr1, majority 0.99 × 2, 0.98, 0.31 × 2 and minority 0.24 × 2, 0.10 × 3; Cr2, majority 0.98 × 3, 0.32, 0.31 and minority 0.24 × 2, 0.10 × 3.", "Whether the band gap is direct is left open, since the calculated cell, of 32 atoms, is nearly 8 copies of a smaller one, whose bands it folds together."]}, "run_times": {"relaxation_and_ground_state": ["r²SCAN+U single point, 19 runs: from 6 s (16 atoms, 48 k-points, spin-polarised, light settings) to 54 s (32 atoms, 25 k-points, spin-polarised, light settings) on 4 vCPUs, summing to 6.9 min.", "r²SCAN+U single point, 8 runs (spin-polarised): from 7 s (32 atoms, 24 k-points, light settings) to 2.1 min (32 atoms, 192 k-points) on 16 vCPUs, summing to 3.8 min.", "r²SCAN+U relaxation, 5 runs (spin-polarised): from 10 s (16 atoms, 72 k-points, 6 steps) to 69 s (32 atoms, 32 k-points, 5 steps) on 16 vCPUs (Intel Xeon), summing to 2.6 min.", "r²SCAN+U search for the lowest filling of the orbitals (16 atoms, 3×3×3 k-mesh, spin-polarised, light settings): 10 min on 4 vCPUs (Intel Xeon).", "r²SCAN+U single point with band energies, 2 runs (32 atoms, 192 k-points, spin-polarised): 2.7 min (bands at 52 k-points) and 3.3 min (bands at 134 k-points) on 16 vCPUs (Intel Xeon).", "Together these used 4.5 vCPU-hours."]}}